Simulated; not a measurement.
{"material": "GeH on MoSSe", "family": "stacked monolayers of unlike semiconductors", "design": {"first": "MoSSe", "second": "GeH"}, "what": "The band offsets of one monolayer on another. The barrier for an electron is the second sheet's conduction edge less the first's, and for a hole the first's valence edge less the second's. Where a sheet's two faces are of different elements, the one named last faces the other sheet. A polar sheet's free structure may be given either way up. No sheet's stability was tested. Structures are Cartesian, in Å.", "method": "Each free sheet is relaxed in r²SCAN+rVV10 within its structure type, after a rough relaxation in PBEsol. Its band edges against the vacuum are HSE06's, with r²SCAN's shift by spin–orbit coupling. A slightly strained common cell, relaxed in r²SCAN+rVV10, adds the dipole that joining makes. It stands for a twisted or incommensurate stack, on which the spacing and binding depend. The sheets' mixing of states and screening of each other are left out, as are excitons, and an alloy is one ordered cell. All is in VASP, without spin polarisation.", "check_against_measurements": {"summary": "No barrier for electrons was scored against a measurement in this family. Five between dichalcogenides of Mo, W or Pt were missed by 0.07 eV on average (Baranowski 2017, Li 2021, Catanzaro 2023, Zhao 2024, Zhang 2025). The one that was found for another sheet, from MoS₂ into BN, is converted from two measurements for holes that disagree (Xing 2020, Huberich 2026), and the calculation is 1.3 eV under their mean. The barrier for holes failed its check, mostly through doubtful measurements that it missed by up to 2.8 eV, as from WSe₂ into SnS₂ (Zribi 2019). It was 0.4 to 0.5 eV too small into BN from three dichalcogenides (Ulstrup 2019, Sushko 2020, Magorrian 2022), and 0.4 too large from MoSe₂ into PbI₂ (Xiao 2020). From WS₂ into GaS it is 0.97 eV, against 0.58 for stoichiometric GaS and 0.92 for a sulphur-poor film (Lu 2021). The least change below is a guess from those misses. No binding energy was checked.", "properties": {"barrier for electrons": {"bar": "unchecked", "least_change_taken_as_resolved": "0.6 eV"}}, "failed": {"barrier for holes": "an error in a change of 1.12 eV, against a bar of 0.35 and 1.07 for predicting no change, mostly through three doubtful measurements among nine"}}, "caution": "Some of these results are doubtful; see the notes after them.", "first": {"name": "MoSSe", "formula": "MoSeS", "structure_type": "trigonal prisms, like MoS₂", "edges_against_the_facing_vacuum_eV": {"r2SCAN": {"valence": -5.475, "conduction": -3.816}, "HSE06": {"valence": -5.696, "conduction": -3.662}, "HSE06_with_spin_orbit_shift": {"valence": -5.606, "conduction": -3.668}}, "edges_in_this_cell's_zone": ["K", "K"], "gap_eV": 1.938, "least_direct_gap_eV": 1.938, "vacuum_rise_from_far_to_facing_side_eV": -0.748, "before_relaxing": {"symbols": ["S", "Mo", "Se"], "cell": [[3.1571, 0.0, 0.0], [-1.57855, 2.734129, 0.0], [0.0, 0.0, 17.374148]], "positions": [[-0.0, 1.822753, 7.0], [0.0, 0.0, 8.576602], [-0.0, 1.822753, 10.374148]]}, "relaxed": {"symbols": ["S", "Mo", "Se"], "cell": [[3.239897, 0.0, 0.0], [-1.619949, 2.805833, 0.0], [0.0, 0.0, 17.215508]], "positions": [[-0.0, 1.870555, 7.0], [-0.0, 0.0, 8.522285], [-0.0, 1.870555, 10.215508]]}}, "second": {"name": "GeH", "formula": "GeH", "structure_type": "a honeycomb capped on both sides", "edges_against_the_facing_vacuum_eV": {"r2SCAN": {"valence": -5.007, "conduction": -3.434}, "HSE06": {"valence": -5.224, "conduction": -3.176}, "HSE06_with_spin_orbit_shift": {"valence": -5.13, "conduction": -3.178}}, "edges_in_this_cell's_zone": ["Γ", "Γ"], "gap_eV": 1.952, "least_direct_gap_eV": 1.952, "vacuum_rise_from_far_to_facing_side_eV": -0.0, "before_relaxing": {"symbols": ["H", "Ge", "Ge", "H"], "cell": [[4.008, 0.0, 0.0], [-2.004, 3.47103, 0.0], [0.0, 0.0, 17.656641]], "positions": [[0.0, 0.0, 7.0], [0.0, 0.0, 8.51], [-0.0, 2.31402, 9.146641], [-0.0, 2.31402, 10.656641]]}, "relaxed": {"symbols": ["H", "Ge", "Ge", "H"], "cell": [[3.999243, 0.0, 0.0], [-1.999622, 3.463446, 0.0], [0.0, 0.0, 17.814581]], "positions": [[0.0, 0.0, 7.0], [0.0, 0.0, 8.537005], [0.0, 2.308964, 9.277576], [0.0, 2.308964, 10.814581]]}}, "alignment": "type II, with electrons in MoSSe and holes in GeH, 1.46 eV apart", "barriers_from_first_into_second_eV": {"electron": 0.488, "hole": -0.474}, "stack": {"principal_strains": [[0.0136, 0.0136], [-0.0131, -0.0131]], "spacing_A": 2.75, "rigid_binding_meV_per_A2": 9.99, "rise_of_second_sheet_by_the_dipole_eV": -0.002, "before_relaxing": {"symbols": ["S", "Mo", "Se", "S", "Mo", "Se", "S", "Mo", "Se", "S", "Mo", "Se", "S", "Mo", "Se", "S", "Mo", "Se", "S", "Mo", "Se", "S", "Mo", "Se", "S", "Mo", "Se", "S", "Mo", "Se", "S", "Mo", "Se", "S", "Mo", "Se", "S", "Mo", "Se", "H", "Ge", "Ge", "H", "H", "Ge", "Ge", "H", "H", "Ge", "Ge", "H", "H", "Ge", "Ge", "H", "H", "Ge", "Ge", "H", "H", "Ge", "Ge", "H", "H", "Ge", "Ge", "H", "H", "Ge", "Ge", "H", "H", "Ge", "Ge", "H"], "cell": [[11.840728, 0.0, 0.0], [-5.920363, 10.254369, 0.0], [0.0, 0.0, 23.748089]], "positions": [[-1.366238, 8.150909, 7.0], [-2.732475, 9.465572, 8.522285], [-1.366238, 8.150909, 10.215508], [1.82165, 7.362111, 7.0], [0.455413, 8.676774, 8.522285], [1.82165, 7.362111, 10.215508], [5.009539, 6.573314, 7.0], [3.643301, 7.887976, 8.522285], [5.009539, 6.573314, 10.215508], [8.197427, 5.784516, 7.0], [6.831189, 7.099179, 8.522285], [8.197427, 5.784516, 10.215508], [-0.455413, 4.995718, 7.0], [-1.82165, 6.310381, 8.522285], [-0.455413, 4.995718, 10.215508], [2.732475, 4.206921, 7.0], [1.366238, 5.521584, 8.522285], [2.732475, 4.206921, 10.215508], [5.920364, 3.418123, 7.0], [4.554126, 4.732786, 8.522285], [5.920364, 3.418123, 10.215508], [9.108252, 2.629325, 7.0], [7.742014, 3.943988, 8.522285], [9.108252, 2.629325, 10.215508], [0.455412, 1.840528, 7.0], [-0.910825, 3.155191, 8.522285], [0.455412, 1.840528, 10.215508], [3.6433, 1.05173, 7.0], [2.277063, 2.366393, 8.522285], [3.6433, 1.05173, 10.215508], [6.831189, 0.262933, 7.0], [5.464951, 1.577595, 8.522285], [6.831189, 0.262933, 10.215508], [4.098714, 9.728504, 7.0], [8.652839, 0.788798, 8.522285], [4.098714, 9.728504, 10.215508], [-4.554126, 8.939707, 7.0], [0.0, 0.0, 8.522285], [-4.554126, 8.939707, 10.215508], [-3.636909, 7.006246, 16.748089], [-3.636909, 7.006246, 15.211084], [-1.663454, 5.866872, 14.470513], [-1.663454, 5.866872, 12.933508], [0.31, 7.006246, 16.748089], [0.31, 7.006246, 15.211084], [2.283455, 5.866872, 14.470513], [2.283455, 5.866872, 12.933508], [4.25691, 7.006246, 16.748089], [4.25691, 7.006246, 15.211084], [6.230364, 5.866872, 14.470513], [6.230364, 5.866872, 12.933508], [-1.663454, 3.588123, 16.748089], [-1.663454, 3.588123, 15.211084], [0.31, 2.448748, 14.470513], [0.31, 2.448748, 12.933508], [2.283455, 3.588123, 16.748089], [2.283455, 3.588123, 15.211084], [4.256909, 2.448748, 14.470513], [4.256909, 2.448748, 12.933508], [6.230364, 3.588123, 16.748089], [6.230364, 3.588123, 15.211084], [8.203818, 2.448748, 14.470513], [8.203818, 2.448748, 12.933508], [0.31, 0.17, 16.748089], [0.31, 0.17, 15.211084], [-3.636909, 9.284995, 14.470513], [-3.636909, 9.284995, 12.933508], [4.256909, 0.17, 16.748089], [4.256909, 0.17, 15.211084], [0.31, 9.284995, 14.470513], [0.31, 9.284995, 12.933508], [8.203818, 0.17, 16.748089], [8.203818, 0.17, 15.211084], [4.25691, 9.284995, 14.470513], [4.25691, 9.284995, 12.933508]]}, "relaxed": {"symbols": ["S", "Mo", "Se", "S", "Mo", "Se", "S", "Mo", "Se", "S", "Mo", "Se", "S", "Mo", "Se", "S", "Mo", "Se", "S", "Mo", "Se", "S", "Mo", "Se", "S", "Mo", "Se", "S", "Mo", "Se", "S", "Mo", "Se", "S", "Mo", "Se", "S", "Mo", "Se", "H", "Ge", "Ge", "H", "H", "Ge", "Ge", "H", "H", "Ge", "Ge", "H", "H", "Ge", "Ge", "H", "H", "Ge", "Ge", "H", "H", "Ge", "Ge", "H", "H", "Ge", "Ge", "H", "H", "Ge", "Ge", "H", "H", "Ge", "Ge", "H"], "cell": [[11.840728, 0.0, 0.0], [-5.920363, 10.254369, 0.0], [0.0, 0.0, 23.759192]], "positions": [[-1.366211, 8.150653, 7.000883], [-2.73259, 9.464847, 8.509979], [-1.366626, 8.150099, 10.191912], [1.82122, 7.362187, 7.000337], [0.454952, 8.677333, 8.510515], [1.820349, 7.364504, 10.18982], [5.009621, 6.572815, 7.001522], [3.642371, 7.887923, 8.508325], [5.00673, 6.57481, 10.189131], [8.198104, 5.784391, 7.001597], [6.830611, 7.098292, 8.509644], [8.19758, 5.784283, 10.19123], [-0.455102, 4.996173, 7.000277], [-1.821263, 6.310131, 8.511007], [-0.452762, 4.995059, 10.189519], [2.732469, 4.207489, 7.001439], [1.366772, 5.521829, 8.510439], [2.732624, 4.205206, 10.190544], [5.920319, 3.4182, 7.001226], [4.554192, 4.732564, 8.51082], [5.921251, 3.41851, 10.191091], [9.10797, 2.629798, 7.000662], [7.742043, 3.944278, 8.510038], [9.112145, 2.630298, 10.184548], [0.455575, 1.840733, 7.000247], [-0.909799, 3.155609, 8.507452], [0.45625, 1.837668, 10.18161], [3.643599, 1.051773, 7.001765], [2.277846, 2.365959, 8.508966], [3.642482, 1.049111, 10.1899], [6.830409, 0.262645, 7.001084], [5.464826, 1.578151, 8.510531], [6.832475, 0.265788, 10.188758], [4.098397, 9.728082, 7.0], [8.65243, 0.789868, 8.506957], [4.097396, 9.731016, 10.180254], [-4.553675, 8.939283, 7.000932], [-0.00015, -0.000626, 8.505808], [-4.557339, 8.938036, 10.185342], [-3.636997, 7.006286, 16.758917], [-3.636498, 7.005647, 15.224089], [-1.663824, 5.866961, 14.471668], [-1.664326, 5.867794, 12.935628], [0.309969, 7.005942, 16.758864], [0.30964, 7.005291, 15.223994], [2.281973, 5.865722, 14.471781], [2.283288, 5.866301, 12.93587], [4.256885, 7.005507, 16.758824], [4.256849, 7.006124, 15.22373], [6.232095, 5.865593, 14.472003], [6.231406, 5.866169, 12.936143], [-1.663997, 3.588536, 16.759192], [-1.663672, 3.588489, 15.224582], [0.309193, 2.450969, 14.474789], [0.30931, 2.451181, 12.940373], [2.283761, 3.588278, 16.758967], [2.281829, 3.589116, 15.224253], [4.256961, 2.449583, 14.472358], [4.25718, 2.449644, 12.936007], [6.230142, 3.588416, 16.758971], [6.231596, 3.589036, 15.224298], [8.202983, 2.449376, 14.473762], [8.201375, 2.448345, 12.938644], [0.310275, 0.170041, 16.759012], [0.309425, 0.17031, 15.224131], [-3.634806, 9.285296, 14.473157], [-3.63435, 9.285941, 12.937956], [4.257434, 0.170248, 16.758618], [4.257028, 0.169291, 15.223612], [0.309388, 9.28372, 14.47204], [0.309634, 9.283417, 12.936024], [8.203618, 0.169829, 16.758955], [8.20463, 0.169888, 15.224066], [4.257152, 9.284721, 14.474665], [4.257604, 9.283024, 12.940875]]}}, "notes_on_the_results": {"warnings": ["One barrier is too near zero for this method to settle the type of alignment."]}, "run_times": ["r²SCAN+rVV10 relaxation of a free sheet in VASP, on 10×10 k-points (3 atoms): 259 s on 16 vCPUs (AMD EPYC).", "r²SCAN and HSE06 bands of a free sheet in VASP, on 18×18 k-points (3 atoms): 279 s on 16 vCPUs (Intel Xeon).", "r²SCAN bands of a free sheet with spin–orbit coupling in VASP, on 36×36 k-points (3 atoms): 435 s on 16 vCPUs (Intel Xeon).", "r²SCAN+rVV10 relaxation of a free sheet in VASP, on 8×8 k-points (4 atoms): 182 s on 16 vCPUs (Intel Xeon).", "r²SCAN and HSE06 bands of a free sheet in VASP, on 12×12 k-points (4 atoms): 106 s on 16 vCPUs (AMD EPYC).", "r²SCAN bands of a free sheet with spin–orbit coupling in VASP, on 24×24 k-points (4 atoms): 219 s on 16 vCPUs (AMD EPYC).", "r²SCAN+rVV10 search for the stack's spacing in VASP, on 2×2 k-points (75 atoms): 5,016 s on 60 vCPUs (AMD EPYC).", "r²SCAN+rVV10 relaxation of the stack in VASP, on 2×2 k-points (75 atoms): 8,328 s on 60 vCPUs (AMD EPYC).", "r²SCAN+rVV10 energy and dipole of the stack in VASP, on 2×2 k-points (75 atoms): 451 s on 60 vCPUs (Intel Xeon).", "r²SCAN+rVV10 energy and dipole of the stack's lower sheet in VASP, on 2×2 k-points (39 atoms): 584 s on 60 vCPUs (AMD EPYC).", "r²SCAN+rVV10 energy and dipole of the stack's upper sheet in VASP, on 2×2 k-points (36 atoms): 423 s on 60 vCPUs (AMD EPYC)."]}